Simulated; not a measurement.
{"formula": "CaMg6Ga", "space_group": "Amm2", "property": "orbital make-up of the electronic states", "method": {"name": "r²SCAN, with Löwdin's projections of the states", "program": "our DFT code", "known_error": "In our tests on 61 crystals, our DFT code and VASP agreed within 0.05 eV on a centre and 1 point on a share nine times in ten, but another choice of orbitals often changes a share by 10 to 60% of itself, and typically moves a centre by 0.1 eV, or by 0.3 for an early metal's d and 0.7 for a metal's p."}, "notes": ["Our DFT code projects the states on free atoms' orbitals, made orthogonal by Löwdin's method, and our own script averages over energy, so counts and shares are approximate.", "A shell's centre is the mean energy of the middle 80% of its filled states, over all its element's atoms, and its marks are the means around their 10% and 90% points. Its count includes its share of the bonds, so a formally empty shell has one too.", "Energies are from the Fermi level, and states are counted down to −17 eV. A shell may have gaps between its marks, so its centre is a mean and needn't be a level. Weight in a distant band can pull a mark far out, and the centre too.", "Densities of states are of both spins, and are converged to about 5%, except beside narrow peaks and in dips. Those at the Fermi level are averaged over about 0.1 eV, so beside a steep edge they take in its tail.", "The empty d shell of Ca is projected on for the shares, and not for the counts.", "The d shell of Ca is wide enough to take in part of the neighbours' states, so its weight at the Fermi level can be too high."], "caution": "Some of these results are doubtful; see the notes after them.", "values": {"filled_shells": {"Ga 4s": {"electrons_per_atom": 1.8, "centre_eV": -5.94, "lower_mark_eV": -7.4, "upper_mark_eV": -2.4}, "Ga 4p": {"electrons_per_atom": 3.5, "centre_eV": -2.16, "lower_mark_eV": -4.5, "upper_mark_eV": -0.5}}, "states_at_the_fermi_level_per_eV_per_atom": 0.41, "mean_states_per_eV_per_atom_in_ranges_from_the_fermi_level": {"−1.5 to 0 eV": 0.43, "−0.3 to 0 eV": 0.39, "0 to 0.3 eV": 0.5, "0 to 1.5 eV": 0.46}, "shares_at_the_fermi_level_percent": {"Ca 3d": 19, "Ga 4p": 18, "Ga 4s": 2, "the rest": 62}, "states_at_the_fermi_level_per_eV_per_atom_of_its_element": {"Ca 3d": 0.62, "Ga 4s": 0.055, "Ga 4p": 0.6}}, "structure": {"cell": {"a": 5.082, "b": 6.227, "c": 11.843}, "sites": [["Ca", "2a", 0, 0, 0], ["Mg", "2b", 0.5, 0, 0.1631], ["Mg", "2b", 0.5, 0, 0.6344], ["Mg", "4d", 0, 0.2477, 0.7459], ["Mg", "4e", 0.5, 0.2464, 0.3964], ["Ga", "2a", 0, 0, 0.4672]], "relaxed_in": "r²SCAN", "starting_structure": "a calculated one from the Alexandria database"}, "ground_state": {"method": "r²SCAN", "program": "our DFT code", "energy_above_hull_meV_per_atom": 116, "magnetic_order": "none"}, "notes_on_the_results": {"notes": ["Within 1.5 eV of the Fermi level the density of states, per eV and atom and averaged over about 0.1 eV, is highest (0.53) at +0.15 eV. Within 1.5 eV of the Fermi level it is lowest (0.38) at −0.20 eV.", "The rest of the states lies in shells that aren't named, such as most elements' outer s, or in no orbital, as between the atoms. At the Fermi level it is so large that the named shells are a poor description. Most metals' empty p shells aren't projected on, so their neighbours' counts and shares take in part of that weight."]}, "run_times": {"this_property": ["Our DFT code, r²SCAN single point with density of states, 2 runs (8 atoms, 7×7×7 k-mesh, 1,872-point k-mesh for the density of states): 30 to 33 s each on 16 vCPUs (AMD EPYC).", "Of these, the runs added for the analysis of the shells (methods run: r²SCAN) used 8.8 vCPU-minutes.", "Of these, the runs added for the analysis of the Fermi level (methods run: r²SCAN) used 8.0 vCPU-minutes.", "A calculation may also rest on runs that weren't added for it."]}}